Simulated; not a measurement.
{"formula": "Sn4TeS3", "space_group": "Pm", "property": "phonon spectrum", "method": {"name": "harmonic phonons by finite displacements in r²SCAN+rVV10", "program": "The DFT code for the forces and phonopy 4.13 for the interpolation, with our own scripts for the force constants and sums", "known_error": "In our tests of r²SCAN on insulators without moments, the highest optical frequency at Γ, without any longitudinal shift, was typically 1.3% from the measured one (91 crystals) and the entropy at 298 K 1.2% (62), with nine in ten within about 6 and 4%, but one soft polar mode was 30% too low."}, "notes": ["The force constants are from frozen waves at 8 distinct wavevectors, on a superlattice that is at least 8 Å across.", "The LO–TO splitting is from Born charges and ε∞ found by perturbation theory with r²SCAN.", "The optical frequencies at Γ are without the shift of the longitudinal modes.", "The sums over the modes are given whether or not the crystal survives to each temperature, and leave out anharmonicity and thermal expansion.", "An instability between the calculated wavevectors could be missed, as could a weak one to a uniform strain.", "The Debye temperature is that of a Debye spectrum with the same mean frequency, and can lie far from the usual one, which rests on the sound waves.", "The dispersion's lines are in the reciprocal axes of the conventional cell, and run from Γ up to the wave that doubles the primitive cell. A point with * is interpolated, which is least sure for the lowest branches, and can make a real mode imaginary. At ζ = 0 the longitudinal modes have their shift for that direction. On a superlattice under 10 Å across, a low mode with * can be off by half or more, as one was in our test of HfVGe. Here the interpolation may well make the lowest modes too soft.", "A negative frequency is an imaginary one.", "Wavevectors q are in the reciprocal axes of the conventional cell.", "The values leave out spin–orbit coupling.", "The remaining notes are on the crystal's structure and ground state.", "Without spin–orbit coupling, a narrow gap in r²SCAN+rVV10 of a compound of Sb, Te, Hg or Tl can be too wide as well as too narrow."], "caution": "Some of these results are doubtful; see the notes after them.", "values": {"has_imaginary_modes": false, "highest_frequency_cm-1": 296, "optical_frequencies_at_gamma_cm-1": [37, 39, 55, 56, 60, 69, 74, 91, 98, 118, 122, 127, 175, 191, 191, 203, 208, 225, 231, 241, 280], "highest_longitudinal_frequency_at_gamma_cm-1": 296, "frequencies_at_zone_boundary_cm-1": {"q = (0, 0, 1/2)": [22, 23, 30, 32, 38, 43, 56, 67, 68, 74, 91, 97, 122, 127, 130, 175, 191, 195, 203, 219, 227, 237, 265, 296], "q = (1/2, 0, 1/2)": [29, 42, 48, 49, 51, 56, 63, 71, 85, 91, 92, 98, 124, 134, 157, 198, 200, 201, 203, 210, 221, 249, 266, 273], "q = (1/2, 0, 0)": [31, 43, 48, 49, 51, 58, 63, 71, 81, 87, 94, 100, 120, 134, 158, 195, 198, 200, 203, 211, 221, 252, 262, 274], "q = (0, 1/2, 1/2)": [41, 54, 58, 59, 78, 79, 81, 83, 95, 100, 109, 111, 120, 144, 151, 197, 202, 207, 208, 213, 235, 235, 250, 257], "q = (0, 1/2, 0)": [42, 51, 58, 61, 77, 78, 82, 83, 96, 97, 109, 109, 118, 145, 150, 197, 200, 208, 209, 212, 234, 237, 249, 254], "q = (1/2, 1/2, 1/2)": [43, 48, 53, 54, 60, 63, 73, 76, 84, 93, 105, 108, 119, 121, 140, 172, 180, 196, 208, 214, 215, 230, 230, 244], "q = (1/2, 1/2, 0)": [43, 46, 49, 54, 60, 68, 73, 76, 81, 92, 106, 108, 112, 122, 140, 174, 180, 195, 204, 210, 216, 221, 227, 250]}, "dispersion_cm-1": {"(ζ, 0, 0)": {"ζ = 0": [0, 0, 0, 38, 39, 55, 56, 60, 69, 75, 92, 99, 120, 122, 148, 175, 191, 195, 203, 208, 229, 238, 255, 282], "ζ = 1/8*": [19, 21, 22, 39, 43, 50, 56, 66, 68, 78, 91, 97, 119, 124, 151, 177, 193, 193, 203, 209, 227, 242, 257, 279], "ζ = 1/4*": [29, 37, 38, 41, 49, 51, 59, 66, 72, 85, 90, 96, 118, 128, 156, 184, 193, 197, 204, 210, 225, 248, 260, 274], "ζ = 3/8*": [30, 42, 46, 46, 52, 55, 63, 68, 79, 86, 93, 98, 119, 132, 158, 192, 194, 200, 204, 211, 222, 252, 261, 274], "ζ = 1/2": [31, 43, 48, 49, 51, 58, 63, 71, 81, 87, 94, 100, 120, 134, 158, 195, 198, 200, 203, 211, 221, 252, 262, 274]}, "(0, ζ, 0)": {"ζ = 0": [0, 0, 0, 37, 39, 55, 56, 60, 69, 74, 91, 98, 118, 127, 132, 189, 191, 202, 208, 225, 231, 238, 241, 280], "ζ = 1/8*": [-8, 20, 36, 42, 49, 52, 60, 72, 73, 79, 87, 94, 117, 129, 139, 185, 199, 204, 210, 224, 228, 236, 244, 274], "ζ = 1/4*": [8, 37, 47, 52, 64, 70, 71, 75, 82, 88, 91, 99, 116, 134, 147, 188, 201, 207, 214, 219, 229, 237, 248, 262], "ζ = 3/8*": [34, 45, 56, 59, 72, 77, 79, 84, 90, 94, 101, 109, 118, 141, 151, 194, 201, 207, 211, 214, 233, 238, 249, 255], "ζ = 1/2": [42, 51, 58, 61, 77, 78, 82, 83, 96, 97, 109, 109, 118, 145, 150, 197, 200, 208, 209, 212, 234, 237, 249, 254]}, "(0, 0, ζ)": {"ζ = 0": [0, 0, 0, 39, 39, 55, 56, 60, 69, 77, 91, 99, 122, 127, 131, 175, 191, 194, 203, 218, 226, 237, 264, 296], "ζ = 1/8*": [7, 7, 11, 38, 39, 55, 55, 61, 69, 76, 91, 99, 122, 127, 131, 175, 191, 194, 203, 218, 226, 237, 264, 296], "ζ = 1/4*": [14, 14, 22, 36, 37, 52, 56, 64, 68, 76, 91, 98, 122, 127, 131, 175, 191, 195, 203, 219, 227, 237, 265, 296], "ζ = 3/8*": [19, 20, 31, 33, 34, 47, 56, 66, 68, 75, 91, 98, 122, 127, 130, 175, 191, 195, 203, 219, 227, 237, 265, 296], "ζ = 1/2": [22, 23, 30, 32, 38, 43, 56, 67, 68, 74, 91, 97, 122, 127, 130, 175, 191, 195, 203, 219, 227, 237, 265, 296]}}, "density_of_states": {"bin_width_cm-1": 20, "percent_of_modes": [1, 5, 13, 14, 13, 7, 5, 4, 0, 8, 13, 6, 7, 2, 0]}, "mean_frequency_cm-1": 132, "mean_frequency_by_element_cm-1": {"Sn": 91, "Te": 100, "S": 199}, "debye_temperature_of_the_mean_frequency_K": 254, "widest_gap_cm-1": 14, "branch_groups": [{"branches": 15, "range_cm-1": [0, 158], "kinetic_energy_percent": {"Sn": 71, "Te": 20}}, {"branches": 9, "range_cm-1": [172, 296], "kinetic_energy_percent": {"S": 85, "Sn": 14}}], "zero_point_energy_meV_per_atom": 24.6, "vibrational_free_energy_meV_per_atom": {"50 K": 23, "100 K": 16, "200 K": -10, "298 K": -48, "600 K": -207, "1000 K": -478}, "vibrational_entropy_J_per_K_mol_atoms": {"50 K": 7.7, "100 K": 17.8, "200 K": 32.2, "298 K": 41.5, "600 K": 58.5, "1000 K": 71.2}, "isochoric_heat_capacity_J_per_K_mol_atoms": {"50 K": 10.9, "100 K": 18.1, "200 K": 22.7, "298 K": 23.9, "600 K": 24.7, "1000 K": 24.8}, "isochoric_specific_heat_at_298_K_J_per_g_K": 0.273, "mean_on_site_force_constant_N_per_m": {"Sn": 77, "Te": 87, "S": 81}, "rms_displacement_along_one_axis_at_298_K_Å": null, "rms_displacement_along_one_axis_at_0_K_Å": null, "rms_displacement_by_axis_at_298_K_Å": null}, "structure": {"cell": {"a": 4.664, "b": 4.065, "c": 11.295, "beta": 90.16}, "sites": [["Sn", "1a", 0, 0, 0], ["Sn", "1a", 0.1955, 0, 0.4691], ["Sn", "1b", 0.4037, 0.5, 0.7254], ["Sn", "1b", 0.702, 0.5, 0.2116], ["Te", "1a", 0.8493, 0, 0.7415], ["S", "1a", 0.3414, 0, 0.2413], ["S", "1b", 0.351, 0.5, 0.9572], ["S", "1b", 0.8361, 0.5, 0.4359]], "relaxed_in": "r²SCAN+rVV10", "starting_structure": "a calculated one, made by putting other elements into a structure from the Materials Project or the Crystallography Open Database and relaxing it with the learned potential PET-OMat"}, "ground_state": {"method": "r²SCAN+rVV10", "program": "dft", "energy_above_hull_meV_per_atom": 32, "magnetic_order": "none"}, "notes_on_the_results": {"notes": ["No mode is imaginary at the wavevectors that were calculated. Between them the interpolation dips to 10i cm⁻¹ in a few modes, which is probably its own error. Calculated directly at q = (0, 1/5, 0), where it gave 9i, the lowest mode is 29 cm⁻¹.", "The zone's boundary is listed only where a wave doubles the cell. The softest mode there has 67% of its kinetic energy on Sn, 21% on Te and 11% on S, and moves the atoms mostly along b.", "The displacements are unsettled and may be far off, and the sums at 50 to 200 K are less sure than the rest, since they rest on the longest waves, which the interpolation makes too soft."]}, "run_times": {"this_property": ["r²SCAN+rVV10 single point, 142 runs: from 9 s (8 atoms, 288 k-points) to 85 s (40 atoms, 60 k-points) on 16 vCPUs, summing to 63 min.", "r²SCAN DFPT permittivity and Born charges with their ground state (8 atoms, 100 k-points, 440-point k-mesh for the density and further k-points of its own for the field's response): 14 min on 4 vCPUs (Intel Xeon 6975P-C).", "phonopy, phonon spectrum and thermal properties from given force constants (8 atoms): 3 s on 4 vCPUs (Intel Xeon).", "phonopy, phonon density of states from given force constants (8 atoms): 2 s on 4 vCPUs (Intel Xeon).", "phonopy, phonon dispersion from given force constants (8 atoms): 2 s on 4 vCPUs (Intel Xeon).", "Together these used 18 vCPU-hours."]}}